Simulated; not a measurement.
{"formula": "Tl2Sn2S3", "space_group": "C2/c", "property": "relaxed structure and formation energy", "method": {"name": "r²SCAN+rVV10", "program": "our DFT code", "known_error": "On compounds with a large volume per atom in our tests, it missed measured formation enthalpies by 0.06 eV per atom and volumes by 1.7% on average. Its competing phases and elements may have used any of our builds. Put on one zero, their energies agreed within 0.13 meV per atom in nine of ten, but about one magnetic run in fifty ended in another state."}, "notes": ["A learned potential took the relaxation's first steps, and DFT finished it. No distortion of lower symmetry was looked for, except any that an order of spins or orbitals brings, so the crystal may be unstable against one.", "The values with spin–orbit coupling rest on a further run, with no atom moved. All the others leave it out. In our tests on six compounds, our DFT code and VASP differed by 0.01 eV per atom on average in the coupling's effect on the formation energy.", "The hull is built from a list of measured and predicted phases of these elements, in the same method. Most of those were relaxed by a learned potential and then loosely by DFT, which in a few left the potential's cell as it was.", "Without spin–orbit coupling, which lowers free atoms of Tl, Pb, Bi and Po, the cohesive energy is too high.", "A label such as S1 counts that element's sites, in the structure's order.", "The formation energy is relative to hcp Tl, grey Sn and orthorhombic S₈.", "Our list of phases has no other structure of this formula, so none was compared.", "Without spin–orbit coupling, a narrow gap in r²SCAN+rVV10 of a compound of Sb, Te, Hg or Tl can be too wide as well as too narrow."], "structure": {"cell": {"a": 14.218, "b": 7.952, "c": 7.044, "beta": 106.02}, "sites": [["Tl", "8f", 0.1181, 0.1061, 0.015], ["Sn", "8f", 0.1202, 0.369, 0.4569], ["S", "4e", 0, 0.5877, 0.25], ["S", "8f", 0.2262, 0.4186, 0.1874]], "relaxed_in": "r²SCAN+rVV10", "before_relaxation": {"source": "a calculated one from the Materials Project", "space_group": "C2/c", "cell": {"a": 14.416, "b": 8.122, "c": 7.112, "beta": 106.22}, "sites": [["Tl", "8f", 0.1215, 0.1089, 0.0167], ["Sn", "8f", 0.1192, 0.3742, 0.4541], ["S", "4e", 0, 0.5885, 0.25], ["S", "8f", 0.2245, 0.4198, 0.1858]]}}, "values": {"formation_energy_eV_per_atom": -0.486, "energy_above_hull_meV_per_atom": 0, "cohesive_energy_eV_per_atom": 3.47, "band_gap_eV": 0.82, "gap_is_direct": false, "least_direct_gap_eV": 1.1, "density_g_per_cm3": 6.44, "volume_Å3_per_atom": 27.34, "magnetic_order": "none", "formation_energy_with_spin_orbit_eV_per_atom": -0.445, "band_gap_with_spin_orbit_eV": 0.75, "least_direct_gap_with_spin_orbit_eV": 1.04, "dimensions_of_bonding": 3, "is_polar": false, "nearest_neighbours_Å": {"Sn–S": 2.53, "Tl–S": 2.95}, "neighbours": {"Tl": "4 S at 2.95 to 3.24 Å and 1 Tl at 3.71 Å [TlS₄, all to one side, with angles of 75 to 161°]", "Sn": "4 S at 2.53 to 3.04 Å [SnS₄, all to one side, with angles of 81 to 165°; 1 more S at 3.64 Å]", "S1": "4 Sn (2 at 2.59 and 2 at 3.04 Å, the nearest two 96° apart) and 2 Tl at 3.24 Å", "S2": "2 Sn at 2.53 and 2.76 Å and 3 Tl (1 at 2.95, 1 at 2.99 and 1 at 3.00 Å)"}, "shortest_distances_of_other_pairs_Å": {"Tl–Sn": 3.74, "Sn–Sn": 3.83}, "lowest_mixture_of_other_formulas": [{"formula": "SnS", "space_group": "Pnma", "share_of_atoms": 0.571, "formation_energy_eV_per_atom": -0.522, "structure_is_from": "the Materials Project"}, {"formula": "Tl2S", "space_group": "P3", "share_of_atoms": 0.429, "formation_energy_eV_per_atom": -0.418, "structure_is_from": "the Materials Project"}], "energy_above_that_mixture_meV_per_atom": -9}, "measured": ["Measured on Tl2Sn2S3 (monoclinic): density 6.55 g/cm³ (X-ray)."], "notes_on_the_results": {"notes": ["Through its 4 S, Tl shares edges with 1 Tl and 2 Sn, and corners with 5 Tl (Tl–S–Tl 82 to 153°) and 6 Sn. Through its 4 S, Sn shares edges with 2 Tl and 3 Sn, and corners with 6 Tl and 2 Sn (Sn–S–Sn 96 to 167°).", "The relaxed crystal is itself among the listed phases, one from the Materials Project, and the Materials Project or the COD lists a sample in its space group.", "No moments survive from a start with parallel spins.", "The band gap is indirect, from the zone-boundary point k = (1, 0, 0) to Γ. The least direct gap lies at a point near k = (0, 0.08, 0). Here k is in the reciprocal axes of the conventional cell."]}, "run_times": {"relaxation_and_ground_state": ["Our DFT code, r²SCAN+rVV10 single point, 2 runs (14 atoms): 15 s (48 k-points) and 19 s (30 k-points, spin-polarised) on 4 vCPUs (AMD EPYC).", "Our DFT code, r²SCAN+rVV10 relaxation, 3 runs (14 atoms): from 9 s (120 k-points, 2 steps) to 17 s (50 k-points, 6 steps) on 16 vCPUs (AMD EPYC), summing to 41 s.", "Our DFT code, r²SCAN+rVV10 single point with band energies, 3 runs (14 atoms, 72 k-points): from 6 s (bands at 11 k-points) to 16 s (bands at 110 k-points) on 16 vCPUs (AMD EPYC), summing to 31 s.", "Our DFT code, r²SCAN+rVV10+SOC single point with band energies (14 atoms, 48 k-points, bands at 11 k-points): 16 s on 16 vCPUs (AMD EPYC).", "Together these used 26 vCPU-minutes."]}}